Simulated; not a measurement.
{"formula": "InGeTe3", "space_group": "P-31m", "property": "spin–orbit splittings at the band edges", "method": {"name": "r²SCAN with spin–orbit coupling", "program": "dft", "known_error": "In our tests on 11 semiconductors with no atom heavier than tellurium, r²SCAN's split-off energies were typically 5% under the measured ones (in Carrier and Wei, arXiv:cond-mat/0403409), while its gaps are usually too narrow, and its spin splittings have had only one test against measurement (Sakano et al., arXiv:1205.3005)."}, "notes": ["The bands, and so the gap, were made self-consistent with spin–orbit coupling, with no atom moved.", "The crystal has an inversion, which with time reversal keeps every level twofold, so no band's spins are split.", "The remaining notes are on the crystal's structure and ground state.", "Without spin–orbit coupling, a narrow gap in r²SCAN+rVV10 of a compound of Sb, Te, Hg or Tl can be too wide as well as too narrow.", "With spin–orbit coupling a gap in r²SCAN+rVV10 is usually too narrow, so it needn't be nearer the real one than the gap without."], "values": {"r²SCAN_gap_without_the_coupling_eV": 0.75, "r²SCAN_gap_with_the_coupling_eV": 0.52, "valence_top_at": "A", "conduction_bottom_at": "Γ", "valence_spin_splitting_meV": 0, "valence_spin_splitting_coefficient_α_eV_Å": 0, "conduction_spin_splitting_meV": 0, "conduction_spin_splitting_coefficient_α_eV_Å": 0}, "structure": {"cell": {"a": 7.145, "c": 7.215}, "sites": [["In", "2c", "1/3", "2/3", 0], ["Ge", "2e", 0, 0, 0.1667], ["Te", "6k", 0.3468, 0, 0.2639]], "relaxed_in": "r²SCAN+rVV10", "starting_structure": "a calculated one, made by putting other elements into a structure from the Materials Project or the Crystallography Open Database and relaxing it with the learned potential PET-OMat"}, "ground_state": {"method": "r²SCAN+rVV10", "program": "dft", "energy_above_hull_meV_per_atom": 0, "magnetic_order": "none"}, "notes_on_the_results": {"notes": ["Without the coupling, neither edge is a threefold level that lies clear of the other bands, so no split-off energy is given."]}, "run_times": {"this_property": ["r²SCAN single point, 2 runs (10 atoms): 6 s (4×4×4 k-mesh) and 14 s (150 k-points) on 4 vCPUs (AMD EPYC).", "r²SCAN single point with band energies (10 atoms, 81 k-points, bands at 65 k-points): 11 s on 16 vCPUs (Intel Xeon).", "r²SCAN single point with band energies, 3 runs (10 atoms, 81 k-points): from 11 s (bands at 21 k-points) to 19 s (bands at 54 k-points) on 4 vCPUs (AMD EPYC), summing to 43 s.", "r²SCAN+SOC single point with band energies (10 atoms, 4×4×4 k-mesh, with a search for the band edges): 3.5 min on 16 vCPUs (Intel Xeon).", "Together these used 64 vCPU-minutes."]}}